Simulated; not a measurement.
{"material": "amorphous SiO₂/largely crystalline HfO₂ with an oxide layer of 75% Nb and 25% Sr", "family": "dipole layers between amorphous silica and largely crystalline hafnia", "design": {"dopant": "Sr", "codopant": "Nb", "share": 75}, "added_cations_1e14_per_cm2": {"Nb": 5.44, "Sr": 1.81}, "method": "Learned potentials made this structure. NEP89 quenched the two films, and PET-MAD relaxed them, and then, with every mass set to 25 u, melted the middle of the stack at 5000 K, held it at 3200 K for 4.5 ps, cooled it to 1400 K in 9 ps and then to 100 K, and relaxed it. r²SCAN at 500 eV (PAW, Γ point, dipole correction) then relaxed it for up to 12 steps, towards 0.12 eV/Å. Atoms tagged 0 stayed where the potentials put them, and those tagged 2 moved as one body. The undoped stacks' and crystalline oxides' values were calculated beforehand in the DFT code, with the same PAW files. A threshold shift is the vacuum step of a blank, which is the same stack with a layer of HfO₂, less this stack's.", "check_against_measurements": "This method missed its check: for six elements, differences between mean shifts were 0.32 V off, where 0.25 was allowed and predicting no change gives 0.44. That supports a large change's direction, and not its size. The other quantities are unchecked. No measured shift was compared for Nb. Measured with Sr alone, in other stacks: the most negative of five caps of unknown dose (Kirsch et al., Applied Physics Letters, 2008), whose shifts were 0.25 to 0.6 V in size (Sivasubramani et al., VLSI Symposium 2007).", "limits": "There is no silicon channel, gate metal or fixed charge, and the layer was put at the interface by hand. The potentials have no explicit long-range electrostatics. PET-MAD's energies favour large dipoles more than r²SCAN's do, so it probably exaggerates differences between layers. The slab's free faces can set its gap. The melt's height is fixed by an assumed volume for each oxide, which the added thickness mostly repeats.", "note": "This is one small glass. Its step scatters from glass to glass by 0.6 to 1.2 V, depending on the layer, so only the mean of many is a prediction. A state's shares are as the DFT code divides it among the atoms, and another division would give other shares.", "zero_of_the_shifts": "The blank only adds HfO₂ to HfO₂, which should shift nothing, yet its vacuum step lies 0.26 ± 0.05 V from that of the stack with no layer, for an unknown cause. So the zero of these shifts is unsure by about that much, and those from the blank were mostly more negative than the measured ones.", "threshold_shift_of_all_cells_V": {"mean": -0.516, "standard_error": 0.071, "cells": 128, "mean_from_the_stack_with_no_layer": -0.252}, "r2SCAN": {"vacuum_step_hafnia_less_silica_eV": -0.423, "slab_gap_eV": 3.135, "highest_filled_state_shares": {"Si": 0.0, "O": 0.94, "Hf": 0.04, "Nb": 0.01, "Sr": 0.0}, "lowest_empty_state_shares": {"Si": 0.01, "O": 0.3, "Hf": 0.04, "Nb": 0.64, "Sr": 0.0}, "threshold_shift_V": -1.669, "largest_force_left_eV_per_angstrom": 0.11, "dopants": {"Nb": {"effective_coordination_number": 5.01, "oxygen_bond_angstrom": 1.943, "share_of_its_oxygens_on_Si": 0.29, "share_of_its_oxygens_on_Hf": 0.61}, "Sr": {"effective_coordination_number": 4.38, "oxygen_bond_angstrom": 2.495, "share_of_its_oxygens_on_Si": 0.44, "share_of_its_oxygens_on_Hf": 0.56}}, "Si_O_Si_bridges": 43, "oxygens_on_one_Si": 10, "O_O_bonds": 0}, "structure_from_the_learned_potentials": {"cell_angstrom": [10.5, 10.5, 30.0], "elements": "Si O Si Si Si O O O O Si O O Si O O O O O Si O O Si O O Si Si O Si O Si O O O O Si O O Si O Si O O O Si Si O Si Si Si O Si O O O Si O O O O O O O O Si O O O O O Si O O O Hf Hf Hf Hf Hf Hf O Hf O Hf O O O O O Hf Hf O O O O Hf O O O Hf O O O O O Hf O O O O Hf Hf Hf Hf O O O O O O O O Hf O Hf O O O Hf O O O O Hf O O O O Hf O Hf O O Hf O Nb O O O O O Nb Nb O O O O Sr O Nb O O Nb O O Sr O O Nb O", "tags": "1111011000111011111000110010011000100100011110010011110001100100001101111212212111112121222112222111121212112122121122111121122111221122222212221111111111111111111111111", "positions_angstrom": [[8.988, 8.285, 12.031], [8.773, 6.964, 12.952], [4.857, 4.823, 11.899], [2.677, 7.944, 9.545], [8.864, 7.868, 6.563], [6.947, 2.843, 19.972], [8.587, 4.311, 13.415], [5.533, 2.681, 6.901], [7.373, 4.471, 6.261], [2.384, 2.802, 9.116], [2.157, 9.341, 13.507], [9.279, 4.01, 10.455], [5.919, 2.526, 13.373], [10.433, 10.126, 8.791], [3.36, 9.418, 9.512], [9.144, 1.42, 10.02], [9.085, 7.884, 10.471], [3.33, 1.639, 9.915], [7.823, 7.46, 9.561], [9.747, 3.645, 5.612], [7.304, 3.575, 8.705], [9.928, 2.061, 5.992], [5.151, 3.269, 12.173], [5.316, 8.441, 12.535], [4.35, 5.27, 9.02], [6.373, 3.944, 7.411], [2.097, 7.884, 11.067], [0.784, 9.171, 7.779], [3.167, 4.187, 8.901], [2.563, 5.687, 13.622], [1.748, 4.466, 14.343], [6.188, 0.344, 5.882], [8.029, 0.079, 7.727], [1.421, 7.861, 8.465], [10.05, 2.616, 10.671], [2.064, 2.247, 7.653], [4.922, 0.519, 8.234], [6.215, 9.175, 11.391], [10.311, 8.581, 6.642], [8.949, 4.845, 6.393], [3.718, 6.763, 9.1], [1.456, 6.831, 13.304], [8.548, 6.631, 20.901], [8.453, 4.585, 9.218], [4.235, 0.28, 9.662], [1.906, 10.106, 7.096], [2.13, 1.106, 6.52], [8.82, 2.69, 13.364], [5.07, 1.144, 6.734], [5.334, 5.141, 7.752], [1.463, 8.276, 12.517], [5.822, 5.817, 12.67], [5.381, 10.475, 10.823], [7.657, 5.88, 9.712], [7.746, 10.481, 6.121], [3.649, 1.097, 5.936], [9.071, 6.394, 5.888], [5.156, 4.989, 10.346], [4.791, 1.459, 13.896], [9.815, 1.931, 7.621], [0.899, 1.515, 5.521], [10.439, 8.874, 12.397], [9.45, 4.824, 7.95], [9.256, 0.728, 8.56], [8.181, 7.773, 8.048], [7.981, 8.925, 5.682], [7.395, 2.063, 12.862], [10.067, 2.385, 12.29], [8.751, 1.072, 5.404], [8.526, 5.807, 14.053], [6.488, 8.215, 10.092], [1.06, 2.806, 10.084], [5.525, 3.12, 17.353], [7.044, 9.213, 24.166], [1.603, 9.367, 15.525], [8.794, 6.628, 23.068], [5.292, 1.377, 23.065], [5.11, 2.474, 19.206], [5.292, 6.626, 23.069], [10.434, 5.109, 18.006], [6.772, 7.654, 19.772], [4.014, 3.871, 19.991], [7.52, 4.621, 20.609], [1.926, 6.067, 16.42], [1.791, 0.008, 24.536], [10.314, 8.77, 16.076], [0.047, 5.22, 22.588], [5.31, 6.547, 20.967], [0.044, 9.215, 24.167], [1.792, 6.627, 23.072], [0.04, 10.469, 22.583], [3.549, 1.158, 18.862], [1.622, 6.279, 20.728], [3.541, 10.464, 22.581], [0.043, 3.963, 24.169], [7.044, 2.49, 22.777], [1.791, 2.813, 24.593], [4.494, 0.228, 16.486], [0.081, 0.261, 20.294], [9.598, 5.664, 15.292], [8.019, 9.548, 16.811], [8.794, 8.064, 24.594], [7.999, 9.252, 19.654], [5.292, 0.005, 24.538], [7.031, 0.291, 20.369], [0.044, 7.746, 22.777], [5.184, 1.243, 20.951], [6.785, 0.964, 15.851], [8.791, 0.006, 24.542], [3.72, 10.3, 20.469], [8.794, 1.378, 23.067], [3.543, 9.213, 24.166], [9.996, 3.207, 18.552], [1.793, 8.067, 24.596], [9.638, 0.376, 18.15], [3.572, 6.243, 18.487], [7.045, 10.463, 22.582], [3.542, 7.739, 22.78], [8.738, 7.268, 18.336], [8.878, 1.148, 20.914], [0.784, 7.451, 18.184], [2.033, 1.368, 17.437], [0.042, 2.497, 22.774], [8.649, 1.081, 16.399], [9.445, 4.353, 20.127], [7.044, 7.74, 22.778], [8.79, 5.255, 24.539], [3.578, 5.693, 20.396], [6.808, 5.59, 19.112], [7.708, 9.327, 12.111], [5.293, 2.813, 24.591], [3.539, 5.212, 22.586], [10.278, 6.406, 19.744], [8.48, 2.819, 17.358], [7.04, 5.214, 22.583], [3.542, 2.49, 22.778], [5.291, 5.254, 24.541], [3.542, 3.962, 24.169], [8.794, 2.814, 24.595], [1.79, 1.379, 23.064], [6.25, 0.539, 18.496], [5.293, 8.064, 24.592], [7.043, 3.961, 24.167], [1.793, 5.256, 24.548], [0.696, 4.896, 16.105], [5.803, 8.557, 15.277], [7.123, 6.269, 14.778], [0.774, 3.084, 16.831], [6.055, 3.393, 14.759], [10.441, 8.854, 19.844], [2.63, 7.773, 17.981], [6.085, 9.695, 16.949], [3.267, 5.051, 12.283], [5.858, 8.2, 18.026], [3.109, 8.649, 19.575], [1.402, 0.793, 15.498], [7.1, 4.906, 16.846], [3.16, 8.342, 16.297], [9.671, 8.848, 17.926], [3.841, 6.42, 14.39], [3.235, 2.493, 16.09], [5.509, 7.241, 14.018], [1.673, 9.905, 17.636], [9.3, 1.984, 14.721], [2.258, 2.033, 13.68], [0.867, 1.903, 19.111], [5.598, 9.238, 20.565], [5.012, 2.013, 15.878], [1.897, 0.63, 21.01]]}, "structure_after_r2SCAN": {"cell_angstrom": [10.5, 10.5, 30.0], "elements": "Si O Si Si Si O O O O Si O O Si O O O O O Si O O Si O O Si Si O Si O Si O O O O Si O O Si O Si O O O Si Si O Si Si Si O Si O O O Si O O O O O O O O Si O O O O O Si O O O Hf Hf Hf Hf Hf Hf O Hf O Hf O O O O O Hf Hf O O O O Hf O O O Hf O O O O O Hf O O O O Hf Hf Hf Hf O O O O O O O O Hf O Hf O O O Hf O O O O Hf O O O O Hf O Hf O O Hf O Nb O O O O O Nb Nb O O O O Sr O Nb O O Nb O O Sr O O Nb O", "tags": "1111011000111011111000110010011000100100011110010011110001100100001101111212212111112121222112222111121212112122121122111121122111221122222212221111111111111111111111111", "positions_angstrom": [[9.067, 8.281, 12.034], [8.871, 6.97, 12.972], [5.002, 4.864, 11.914], [2.686, 7.947, 9.547], [8.864, 7.868, 6.563], [7.14, 2.927, 19.996], [8.71, 4.326, 13.412], [5.533, 2.681, 6.901], [7.373, 4.471, 6.261], [2.384, 2.802, 9.116], [2.248, 9.315, 13.535], [9.282, 3.999, 10.453], [6.071, 2.565, 13.409], [10.433, 10.126, 8.791], [3.366, 9.425, 9.512], [9.145, 1.417, 10.021], [9.138, 7.864, 10.474], [3.338, 1.64, 9.915], [7.86, 7.462, 9.576], [9.747, 3.645, 5.612], [7.304, 3.575, 8.705], [9.928, 2.061, 5.992], [5.403, 3.331, 12.173], [5.409, 8.496, 12.598], [4.35, 5.27, 9.02], [6.373, 3.944, 7.411], [2.146, 7.87, 11.078], [0.784, 9.171, 7.779], [3.167, 4.187, 8.901], [2.717, 5.688, 13.683], [1.915, 4.482, 14.433], [6.188, 0.344, 5.882], [8.029, 0.079, 7.727], [1.421, 7.861, 8.465], [10.063, 2.61, 10.665], [2.064, 2.247, 7.653], [4.922, 0.519, 8.234], [6.277, 9.195, 11.417], [10.311, 8.581, 6.642], [8.949, 4.845, 6.393], [3.718, 6.763, 9.1], [1.592, 6.804, 13.321], [8.774, 6.696, 20.95], [8.456, 4.583, 9.223], [4.251, 0.279, 9.672], [1.906, 10.106, 7.096], [2.13, 1.106, 6.52], [8.953, 2.71, 13.391], [5.07, 1.144, 6.734], [5.334, 5.141, 7.752], [1.547, 8.253, 12.547], [5.961, 5.908, 12.631], [5.408, 10.472, 10.824], [7.675, 5.884, 9.716], [7.746, 10.481, 6.121], [3.649, 1.097, 5.936], [9.071, 6.394, 5.888], [5.169, 5.003, 10.338], [4.922, 1.517, 13.921], [9.815, 1.931, 7.621], [0.899, 1.515, 5.521], [10.525, 8.851, 12.402], [9.45, 4.824, 7.95], [9.256, 0.728, 8.56], [8.181, 7.773, 8.048], [7.981, 8.925, 5.682], [7.539, 2.034, 12.939], [10.147, 2.389, 12.275], [8.751, 1.072, 5.404], [8.662, 5.811, 14.082], [6.54, 8.233, 10.117], [1.055, 2.813, 10.052], [5.671, 3.13, 17.382], [7.292, 9.259, 24.22], [1.79, 9.359, 15.579], [9.042, 6.675, 23.121], [5.539, 1.423, 23.118], [5.309, 2.5, 19.251], [5.539, 6.673, 23.122], [10.631, 5.145, 18.068], [7.032, 7.716, 19.821], [4.206, 3.894, 20.036], [7.711, 4.7, 20.642], [2.093, 6.108, 16.47], [2.038, 0.054, 24.589], [10.529, 8.717, 16.128], [0.294, 5.266, 22.642], [5.586, 6.546, 21.011], [0.291, 9.262, 24.221], [2.039, 6.673, 23.125], [0.287, 10.516, 22.636], [3.755, 1.166, 18.895], [1.877, 6.318, 20.78], [3.788, 10.511, 22.634], [0.29, 4.01, 24.222], [7.291, 2.536, 22.83], [2.038, 2.86, 24.646], [4.719, 0.204, 16.487], [0.315, 0.303, 20.377], [9.75, 5.662, 15.305], [8.261, 9.606, 16.848], [9.041, 8.111, 24.648], [8.251, 9.328, 19.677], [5.539, 0.052, 24.591], [7.268, 0.337, 20.421], [0.291, 7.792, 22.83], [5.41, 1.286, 20.992], [7.0, 1.017, 15.894], [9.038, 0.052, 24.595], [3.954, 10.33, 20.523], [9.041, 1.424, 23.12], [3.79, 9.26, 24.219], [10.187, 3.234, 18.625], [2.04, 8.113, 24.649], [9.891, 0.436, 18.167], [3.838, 6.248, 18.535], [7.292, 10.51, 22.635], [3.789, 7.786, 22.833], [9.003, 7.328, 18.405], [9.111, 1.212, 20.956], [1.038, 7.46, 18.285], [2.194, 1.366, 17.517], [0.29, 2.544, 22.828], [8.867, 1.135, 16.437], [9.638, 4.404, 20.178], [7.291, 7.786, 22.831], [9.037, 5.302, 24.592], [3.825, 5.719, 20.456], [7.056, 5.67, 19.121], [7.792, 9.334, 12.106], [5.54, 2.86, 24.645], [3.786, 5.259, 22.639], [10.517, 6.449, 19.814], [8.68, 2.858, 17.414], [7.288, 5.26, 22.637], [3.789, 2.537, 22.831], [5.538, 5.301, 24.595], [3.789, 4.008, 24.222], [9.042, 2.861, 24.648], [2.037, 1.425, 23.117], [6.459, 0.576, 18.542], [5.54, 8.111, 24.645], [7.29, 4.008, 24.22], [2.04, 5.303, 24.601], [0.847, 4.939, 16.196], [6.012, 8.552, 15.325], [7.251, 6.243, 14.802], [0.959, 3.112, 16.902], [6.202, 3.424, 14.794], [10.685, 8.903, 19.909], [2.88, 7.766, 18.036], [6.329, 9.732, 17.001], [3.42, 5.019, 12.361], [6.092, 8.248, 18.079], [3.389, 8.691, 19.594], [1.515, 0.777, 15.579], [7.25, 4.899, 16.886], [3.366, 8.359, 16.351], [9.935, 8.895, 17.984], [3.991, 6.442, 14.434], [3.397, 2.444, 16.141], [5.659, 7.267, 14.058], [1.85, 9.898, 17.688], [9.499, 2.061, 14.752], [2.349, 2.078, 13.817], [1.08, 1.956, 19.198], [5.862, 9.275, 20.628], [5.188, 2.005, 15.911], [2.14, 0.655, 21.057]]}, "run_times": ["melt and quench of 2 cells with the learned potential PET-MAD, 64 runs (169 atoms): 2,205 to 4,944 s each on 4 vCPUs (AMD EPYC, Intel Xeon).", "r²SCAN relaxation, 128 runs (169 atoms): 111 to 1,099 s each on 16 vCPUs (AMD EPYC, Intel Xeon).", "HSE06 single point, 4 runs (169 atoms): 455 to 618 s each on 16 vCPUs (AMD EPYC)."]}